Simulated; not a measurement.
{"formula": "GaCl3", "space_group": "C2/m", "property": "relaxed structure and ground state", "method": {"name": "BLYP", "program": "dft", "in_general": "The crystal is relaxed with density functional theory in a plane-wave PAW code, using BLYP, a GGA functional, with spin. DFT starts from a learned potential's guess (PET-MAD or PET-OMat) where that lies near the starting structure, and from the starting structure too where the guess goes far. A few collinear magnetic orders are tried wherever a moment survives, and the relaxation keeps the starting symmetry unless such an order lowers it. All this is at 0 K, for perfectly ordered crystals, without zero-point energy, spin–orbit coupling, a Hubbard U or long-range dispersion forces."}, "caution": "Some of these results are doubtful; see the notes after them.", "structure": {"cell": {"a": 18.972, "b": 12.711, "c": 11.609, "beta": 131.49}, "sites": [["Ga", "4i", 0.1121, 0, 0.1679], ["Cl", "4g", 0, 0.1323, 0], ["Cl", "4i", 0.1383, 0, 0.3786], ["Cl", "4i", 0.2236, 0, 0.1636]], "relaxed_in": "BLYP", "starting_structure": "a measured one from the Crystallography Open Database", "before_relaxation": {"space_group": "C2/m", "cell": {"a": 11.948, "b": 6.855, "c": 7.05, "beta": 125.69}, "sites": [["Ga", "4i", 0.1587, 0, 0.23], ["Cl", "4g", 0, 0.2369, 0], ["Cl", "4i", 0.1924, 0, 0.5591], ["Cl", "4i", 0.3213, 0, 0.1953]]}}, "values": {"volume_Å3_per_atom": 131.06, "density_g_per_cm3": 0.56, "formation_energy_eV_per_atom": -1.165, "band_gap_eV": 4.37, "least_direct_gap_eV": 4.37, "magnetic_order": "none"}, "measured": ["The calculation began from the structure of COD 8103997 (Zeitschrift für Kristallographie 219, 88, 2004)."], "notes_on_the_results": {"notes": ["Relaxed GaCl₃: space group C2/m, 8 atoms in the primitive cell, 131.06 Å³ per atom, 0.56 g/cm³", "Neighbours: Ga has 4 Cl (2 at 2.15 and 2 at 2.38 Å) [GaCl₄, with angles of 90, 110 and 123°]. Cl1 has 2 Ga at 2.38 Å (90° apart). Cl2 has 1 Ga at 2.15 Å. Cl3 has 1 Ga at 2.15 Å. The shortest Ga–Ga distance is 3.36 Å.", "The strongest bonds, judged by their lengths, form separate Ga₂Cl₆ groups, and the shortest contact between those is Cl–Cl at 7.10 Å.", "DFT ends in this structure from a learned potential's guess, which lay near the starting structure.", "Formation energy: −1.165 eV per atom, from α-Ga (space group Cmce) and Cl₂ molecules.", "Magnetism: no moments survive from a start with parallel spins.", "Band gap (BLYP): 4.37 eV, direct, at Γ."], "on_the_method": {"caveats": ["Its layers, chains or molecules are all but unbound in this functional, so its volume probably depends on where the relaxation stopped."]}}, "run_times": {"this_calculation": ["BLYP single point (8 atoms, 48 k-points, spin-polarised): 5 s on 4 vCPUs (AMD EPYC).", "BLYP relaxation, 2 runs (8 atoms): 7 s (12 k-points, 2 steps) and 72 s (48 k-points, 27 steps) on 4 vCPUs (AMD EPYC).", "BLYP relaxation (8 atoms, 45 k-points, 2 steps): 22 s on 16 vCPUs (Intel Xeon).", "BLYP single point with band energies (8 atoms, 12 k-points, bands at 47 k-points): 6 s on 16 vCPUs (AMD EPYC).", "BLYP single point with band energies (8 atoms, 12 k-points, bands at 5 k-points): 6 s on 4 vCPUs (AMD EPYC).", "Together these used 13 vCPU-minutes."]}}